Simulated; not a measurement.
{"material": "amorphous Sn₆₁Ga₁₈In₁₂Zn₉ oxide", "family": "amorphous oxide semiconductors", "design": {"base": "Sn", "second": "Zn", "second_percent": 9, "third": "In", "third_percent": 12, "fourth": "Ga", "fourth_percent": 18}, "nominal_atomic_percent": {"Ga": 6.52, "In": 4.35, "O": 63.77, "Sn": 22.1, "Zn": 3.26}, "method": "One cell of this glass, which learned potentials quenched from the melt and DFT then relaxed. One cell's values scatter about the glass's. Springs kept the hot anions from pairing. So fast a quench leaves more disorder than a real glass has, and the composition may really crystallise or unmix. VASP then calculated the cells in r²SCAN+rVV10 at one k-point, without spin. A cell counts as relaxed if no force is over 0.15 eV/Å. A learned potential proposes how the ions follow a strain or a field, and directions in which it slides are pinned. That can leave one cell's modulus a fifth too high. The moduli are Voigt's averages, an upper bound. Neighbours are counted within 1.32 times the cation's usual distance to its three nearest anions, and their means are over the cations. The mean bond length averages each kind of bond's median. The formation energy is from the elements' crystals and molecules, whose runs had their own cutoff and k-meshes, with no correction. The electrons' responses are plain r²SCAN's. ε∞ is from our DFT code, by perturbation theory on a 3×3×3 mesh, with the cells as VASP had relaxed them. The ions' part of κ is VASP's, with Born charges from a finite field at one k-point. The spectrum is VASP's, of independent electrons on a 3×3×3 mesh, with the empty bands raised by HSE06's shift. Tauc's line is fitted where α is 30,000 to 200,000 per cm, and no gap is given where it ends well below the cells' lowest transitions. The index is at 633 nm, from our DFT code's ε∞, with that spectrum's dispersion.", "check_against_measurements": {"summary": "Against measurements on dense films and bulk glasses of oxides and oxynitrides, this method's mean error, and its root-mean-square error in a change, were: density 1% low and 5% (45 cases); Young's modulus 18% low and 21% (29 cases); index 1% high and 3% (34 cases); dielectric constant κ 3% low and 37% (76 cases); Tauc gap 13% low and 23% (31 cases, and 1 with no value). Over amorphous materials of all sorts, they were 1% high and 2% for 50 bond lengths, and 1% high and 13% for 53 coordination numbers. No formation energy or thermal conductivity was compared. Those cases had ε∞ from VASP's finite field at one k-point, so the index and κ with our DFT code's ε∞ haven't been compared with measurements.", "properties": {"density": {"bar": "met", "least_change_taken_as_resolved": "12%"}, "Young's modulus": {"bar": "missed, with an error in a change of 21% (23% among films), against a bar of 11% and 64% for predicting no change", "least_change_taken_as_resolved": "26%"}, "refractive index": {"bar": "missed, with an error in a change of 4.1% among films, against a bar of 3.5% and 19% for predicting no change", "least_change_taken_as_resolved": "7%"}, "dielectric constant κ": {"bar": "missed, with an error in a change of 37% (45% among films), against a bar of 15% and 90% for predicting no change", "least_change_taken_as_resolved": "57%"}, "mean bond length": {"bar": "missed, with an error in a change of 2.7% among films, against a bar of 2% and 22% for predicting no change", "least_change_taken_as_resolved": "4%"}, "mean coordination number": {"bar": "missed, with an error in a change of 13% (15% among films), against a bar of 10% and 69% for predicting no change", "least_change_taken_as_resolved": "17%"}}}, "atoms_in_the_cell": {"Ga": 7, "In": 5, "O": 65, "Sn": 22, "Zn": 3}, "density_g_per_cm3": 6.457, "youngs_modulus_gpa": 125.982, "mean_coordination": 5.514, "mean_bond_length_angstrom": 2.048, "formation_energy_ev_per_atom": -1.793, "static_dielectric_constant": 14.088, "refractive_index": 2.119, "bulk_modulus_gpa": 120.019, "shear_modulus_gpa": 47.538, "electronic_dielectric_constant": 4.274, "hse06_gap_between_levels_at_gamma_ev": 2.341, "failures": [], "structure_from_the_learned_potential": {"cubic_cell_side_angstrom": 10.82, "positions_angstrom": {"Ga": [[8.017, 4.049, 1.501], [6.112, 9.918, 0.707], [2.895, 1.087, 6.386], [10.75, 8.14, 9.145], [4.764, 1.573, 8.366], [4.611, 8.35, 8.57], [4.091, 9.952, 3.147]], "In": [[7.907, 8.051, 7.191], [9.777, 10.525, 6.285], [2.507, 5.8, 9.108], [6.347, 10.602, 6.315], [0.545, 3.091, 7.659]], "O": [[3.342, 8.906, 1.82], [1.009, 7.063, 2.228], [4.431, 6.509, 8.739], [7.212, 5.172, 8.705], [8.928, 8.053, 2.675], [8.072, 9.279, 5.426], [6.144, 3.93, 0.611], [9.846, 5.703, 4.03], [3.744, 2.772, 1.673], [1.372, 1.445, 10.775], [5.135, 0.193, 1.903], [10.769, 1.121, 7.663], [6.698, 4.315, 5.89], [0.488, 9.849, 2.033], [5.458, 9.551, 4.519], [6.188, 6.631, 0.032], [9.553, 4.325, 7.499], [2.9, 2.808, 5.661], [8.497, 2.786, 0.137], [7.918, 10.44, 2.72], [9.779, 1.105, 1.949], [1.635, 10.813, 5.714], [2.235, 3.758, 8.651], [4.446, 1.858, 10.185], [4.956, 3.459, 7.988], [0.841, 7.008, 5.48], [2.573, 6.929, 0.14], [7.51, 1.24, 5.42], [6.881, 0.716, 0.125], [8.903, 3.375, 4.626], [0.645, 4.22, 5.867], [10.034, 0.875, 4.621], [8.774, 5.354, 0.196], [8.965, 7.427, 8.824], [4.711, 1.112, 6.453], [8.751, 6.542, 6.083], [10.566, 3.3, 9.624], [0.704, 6.538, 8.355], [2.936, 0.556, 3.538], [9.783, 0.194, 10.179], [8.008, 2.343, 8.298], [4.093, 6.057, 2.224], [6.474, 7.051, 4.62], [3.775, 4.699, 10.52], [1.368, 9.245, 9.82], [1.043, 2.206, 3.351], [9.866, 3.769, 2.148], [7.774, 9.188, 0.119], [4.879, 9.003, 10.268], [0.172, 9.246, 4.596], [6.077, 0.26, 8.416], [6.0, 8.489, 2.016], [10.104, 8.152, 0.175], [4.754, 3.614, 4.02], [3.099, 8.508, 4.566], [1.392, 4.027, 0.722], [7.27, 5.268, 2.73], [1.918, 4.552, 3.435], [4.014, 5.859, 5.987], [3.352, 8.547, 7.201], [5.869, 8.447, 7.138], [0.19, 9.137, 7.448], [7.078, 2.522, 2.505], [8.356, 10.129, 7.773], [2.708, 0.958, 8.253]], "Sn": [[10.814, 3.888, 3.944], [9.426, 9.955, 1.218], [8.369, 1.456, 3.587], [8.219, 7.215, 10.729], [1.698, 8.774, 6.054], [4.664, 7.667, 5.526], [0.946, 0.234, 9.164], [7.224, 8.739, 3.633], [10.508, 2.536, 0.671], [7.946, 0.604, 9.255], [4.527, 7.542, 0.918], [7.832, 5.362, 4.627], [8.702, 4.017, 9.33], [0.876, 0.191, 3.654], [3.007, 2.717, 3.559], [10.548, 5.856, 6.667], [10.61, 7.514, 3.662], [5.62, 1.994, 1.116], [2.199, 5.568, 1.721], [2.782, 2.933, 10.525], [5.546, 4.981, 9.664], [4.686, 4.002, 6.033]], "Zn": [[7.927, 2.88, 6.435], [5.42, 4.721, 2.538], [1.593, 8.623, 0.938]]}}, "structure_relaxed_by_dft": {"cubic_cell_side_angstrom": 10.808, "positions_angstrom": {"Ga": [[8.011, 4.056, 1.497], [6.1, 9.917, 0.707], [2.888, 1.086, 6.378], [10.74, 8.128, 9.127], [4.754, 1.56, 8.367], [4.603, 8.358, 8.563], [4.082, 9.942, 3.149]], "In": [[7.896, 8.038, 7.198], [9.756, 10.514, 6.28], [2.522, 5.796, 9.076], [6.331, 10.592, 6.301], [0.558, 3.074, 7.634]], "O": [[3.335, 8.899, 1.813], [1.009, 7.059, 2.218], [4.45, 6.508, 8.736], [7.214, 5.172, 8.683], [8.901, 8.029, 2.654], [8.062, 9.261, 5.423], [6.144, 3.927, 0.603], [9.819, 5.7, 4.012], [3.737, 2.78, 1.681], [1.38, 1.444, 10.783], [5.139, 0.206, 1.922], [10.761, 1.103, 7.658], [6.688, 4.299, 5.884], [0.487, 9.854, 2.023], [5.452, 9.548, 4.513], [6.193, 6.628, 0.029], [9.54, 4.312, 7.487], [2.874, 2.818, 5.668], [8.494, 2.783, 0.131], [7.918, 10.429, 2.724], [9.762, 1.119, 1.945], [1.629, 10.787, 5.71], [2.236, 3.754, 8.636], [4.44, 1.848, 10.191], [4.965, 3.455, 7.999], [0.838, 6.989, 5.467], [2.574, 6.927, 0.126], [7.511, 1.227, 5.422], [6.877, 0.732, 0.126], [8.89, 3.372, 4.615], [0.631, 4.215, 5.85], [10.033, 0.88, 4.623], [8.784, 5.35, 0.186], [8.95, 7.403, 8.828], [4.712, 1.133, 6.437], [8.734, 6.531, 6.081], [10.565, 3.275, 9.601], [0.705, 6.519, 8.353], [2.934, 0.566, 3.547], [9.783, 0.2, 10.174], [7.987, 2.338, 8.296], [4.093, 6.049, 2.222], [6.452, 7.035, 4.612], [3.774, 4.698, 10.51], [1.384, 9.236, 9.785], [1.034, 2.21, 3.331], [9.859, 3.783, 2.137], [7.772, 9.192, 0.11], [4.877, 9.007, 10.263], [0.163, 9.231, 4.572], [6.06, 0.233, 8.409], [5.994, 8.477, 2.014], [10.108, 8.154, 0.178], [4.751, 3.599, 4.032], [3.098, 8.489, 4.559], [1.389, 4.031, 0.714], [7.256, 5.272, 2.727], [1.918, 4.559, 3.427], [4.017, 5.842, 5.998], [3.323, 8.527, 7.205], [5.858, 8.435, 7.126], [0.157, 9.087, 7.413], [7.066, 2.523, 2.505], [8.359, 10.101, 7.786], [2.711, 0.956, 8.256]], "Sn": [[10.799, 3.892, 3.931], [9.416, 9.963, 1.212], [8.362, 1.46, 3.586], [8.223, 7.214, 10.74], [1.684, 8.752, 6.039], [4.657, 7.648, 5.525], [0.951, 0.247, 9.177], [7.215, 8.727, 3.63], [10.504, 2.547, 0.672], [7.936, 0.597, 9.247], [4.524, 7.532, 0.913], [7.816, 5.356, 4.624], [8.698, 4.013, 9.316], [0.874, 0.198, 3.648], [2.997, 2.723, 3.562], [10.534, 5.851, 6.666], [10.589, 7.501, 3.643], [5.61, 1.999, 1.121], [2.2, 5.57, 1.71], [2.782, 2.935, 10.511], [5.552, 4.976, 9.653], [4.681, 3.979, 6.042]], "Zn": [[7.939, 2.877, 6.431], [5.412, 4.706, 2.543], [1.585, 8.62, 0.922]]}}, "run_times": ["r²SCAN response to a field in our DFT code, 4 runs (97 to 102 atoms): 27 to 43 s each on one H100."]}